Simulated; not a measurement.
{"formula": "PuPd2Si2", "space_group": "I4/mmm", "property": "magnetic ground state among collinear orders", "method": {"name": "r²SCAN", "program": "dft", "known_error": "On compounds of Ce, Yb and the actinides in our tests, it told rightly whether a magnet has a net moment or is an antiferromagnet in 29 of 41, and gave moments to 30 of 43 that have no magnetic order."}, "notes": ["The moments are spins alone, and a site's is that within a sphere whose radius is about 0.4 of its atom's shortest bond.", "The values with spin–orbit coupling rest on a further run, with no atom moved and the spins started along c. All the others leave it out.", "A partly filled 5f shell has several states in r²SCAN, and a calculation can end in one that is up to 0.1 eV per atom above the lowest, with another gap and another ranking of the magnetic orders. In our tests, r²SCAN's volumes for metals with moments on plutonium ran from 6% too small to 10% too large.", "The moments on plutonium are the spins alone, without the orbital moment, which opposes the spin and is usually as large or larger. The real moments on plutonium, and their order, may be quite different, and in many such metals they vanish. With five 5f electrons plutonium's real moment is about 1 μB at most, and with six it is zero, so a larger spin here doesn't mean a larger real moment.", "The fillings of the 5f orbitals in these states weren't compared, so some of the difference between them may not be a coupling of the spins.", "DFT can miss strong correlation in the 5f bands of plutonium, so the real states at the Fermi level may be quite different.", "r²SCAN can give a metal moments that are too large, or that the real one lacks, and can choose the wrong order."], "caution": "Some of these results are doubtful; see the notes after them.", "values": {"magnetic_order": "antiferromagnetic", "kind_of_order_is_decided_in_this_method": true, "net_moment_μB_per_formula_unit": 0.0, "site_moments_μB": {"Pu": [4.9, -4.9]}, "with_spin_orbit": {"sizes_of_spin_moments_μB": {"Pu": 4.64}}, "without_it_on_the_same_k_points": {"sizes_of_spin_moments_μB": {"Pu": 4.9}}, "list_of_orders_from_another_structure_or_filling": [{"order": "the ground state's order (spins opposed in half of the Pu–Pu pairs at 4.14 Å, half at 5.83 Å and all at 5.85 Å)", "energy_meV_per_magnetic_atom": -81}, {"order": "spins opposed in none of the Pu–Pu pairs at 4.14 Å, all at 5.83 Å and none at 5.85 Å", "energy_meV_per_magnetic_atom": -44}, {"order": "spins opposed in all of the Pu–Pu pairs at 4.14 Å, half at 5.83 Å and none at 5.85 Å", "energy_meV_per_magnetic_atom": -30}, {"order": "parallel spins", "energy_meV_per_magnetic_atom": 0}]}, "structure": {"cell": {"a": 4.138, "c": 10.077}, "sites": [["Pu", "2a", 0, 0, 0], ["Pd", "4d", 0, 0.5, 0.25], ["Si", "4e", 0, 0, 0.3843]], "relaxed_in": "r²SCAN", "starting_structure": "a calculated one from the Materials Project"}, "ground_state": {"method": "r²SCAN", "program": "dft", "energy_above_hull_meV_per_atom": 0}, "notes_on_the_results": {"notes": ["By their coarse meshes of k-points, the list's energies can be several meV off.", "Spins are opposed in half of the Pu–Pu pairs at 4.14 Å and in half at 5.83 Å. The spins form alternating (101) layers, 3.8 Å apart.", "This is the lowest state found from four collinear starts. The list's distances and energies, per Pu, are from rougher runs with fewer k-points, on the structure to which parallel spins first relaxed. With the two compared states relaxed and with the full k-points, this state lies 30 meV per Pu below parallel spins.", "Parallel spins gain 54 meV per Pu by a distortion that changes the crystal's symmetry, to which an opposed order led, and the comparison allows for that. Much of that gain may come from another filling of the f orbitals, and not from the atoms' moves.", "In its magnetic order, a distortion strains the crystal by up to 0.3% and shifts atoms by up to 0.03 Å, which is averaged out in the structure that is given.", "The list is from before parallel spins gained 54 meV per Pu, so its differences hold much of that gain, and aren't couplings of the spins.", "Spin–orbit coupling takes the ground state's density of states at the Fermi level from 0.85 to 0.67 per eV per atom. So large a change may come from a sharp peak, and is then unreliable."]}}